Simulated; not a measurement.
{"material": "amorphous Ti₀.₉Ca₀.₁O₁.₉ on GaN", "family": "amorphous insulators on GaN and silicon carbide", "design": {"channel": "GaN", "host": "Ti", "guest": "Ca", "share": 0.1, "nitrogen": 0}, "what": "one periodic stack of amorphous Ti₀.₉Ca₀.₁O₁.₉ and GaN(0001), with two interfaces", "formula": "Ca4Ga120Ti34H18N120O81", "method": "Quenched from the melt with the learned potential PET-MAD, and partly relaxed in r²SCAN with the channel's inner planes held. The barriers use this stack's line-up, HSE06 edges for the channel, and dielectric-dependent PBE0 edges for the vibrating glass. The channel is two mirrored halves, whose backs are capped with hydrogen and face each other across a gap.", "check_against_measurements": {"summary": "Barriers for holes were compared with 18 photoemission values from three groups, mostly of simple oxides on GaN. A change of insulator within one group's values was 0.63 eV off, against 1.03 eV for predicting no change, but among the metal oxides alone it was hardly better than predicting no change. Barriers for electrons failed the same check (1.6 eV off, no better than no change), and oxynitrides, the interface's own dipole and the other properties are unchecked.", "properties": {"barrier for holes": {"bar": "missed, with an error in a change of 0.63 eV, where 0.5 was allowed and predicting no change gives 1.03", "least_change_taken_as_resolved": "0.65 eV"}}, "failed": {"barrier for electrons": "an error in a change of 1.63 eV, against a bar of 0.50 and 1.60 for predicting no change"}}, "known_limit": "Against 12 measured cases on GaN and SiC, ten of this method's conduction edges were within about 0.8 eV, as often high as low. MgO's was about 3 eV too low, and that of an oxide of Al and Ti 1.5 eV too high. So a change in the barrier for electrons between insulators was no better than predicting none.", "caveats": ["By our own rule, a cell is partly crystallised if its cations' strongest Bragg peak is over half a perfect crystal's. Glassy ones have 0.15 to 0.4 of it, and some lie between.", "The hybrid's gaps of these glasses can miss those of real films by about 2 eV either way. Silica's is 9.9 eV against a measured 8.9 (Afanas'ev and Stesmans, 2000), and MgO's barriers on GaN are 2.3 eV for holes and 0.1 for electrons, against a measured 1.2 and 2.8 (Supardan and colleagues, 2019)."], "against_photoemission": "This very pair wasn't compared. In the check's TiO₂ on GaN, the insulator's conduction edge over the channel's valence edge is 0.53 eV above one group's measured value, and the barrier for holes is 0.34 eV above one group's measured value. This design may miss by another amount.", "quench_ps": 14.4, "partly_crystallised": false, "strongest_bragg_peak_of_the_cations": 0.264, "barriers_ev": {"electrons": 0.611, "holes": 0.801}, "r2scan_gap_at_one_k_point_ev": 2.418, "largest_force_left_ev_angstrom": 0.059, "structure_from_learned_potential": {"lattice_angstrom": [[9.567, 5.524, 0.0], [-9.567, 5.524, 0.0], [0.0, 0.0, 45.797]], "sites_fractional": [["Ga", 0.0025, 0.5018, 0.6104], ["Ga", 0.1688, 0.832, 0.6152], ["Ga", 0.0045, 0.0041, 0.6113], ["Ga", 0.17, 0.3349, 0.6112], ["Ga", 0.3319, 0.6655, 0.6147], ["Ga", 0.3382, 0.1698, 0.6127], ["Ga", 0.5032, 0.5101, 0.6124], ["Ga", 0.6758, 0.8413, 0.6127], ["Ga", 0.5016, 0.0053, 0.6133], ["Ga", 0.6694, 0.3341, 0.6125], ["Ga", 0.8347, 0.6643, 0.6124], ["Ga", 0.8333, 0.1691, 0.6099], ["N", 0.1698, 0.6691, 0.5985], ["N", 0.3317, 0.0, 0.5993], ["N", 0.1726, 0.1696, 0.5978], ["N", 0.3338, 0.5035, 0.598], ["N", 0.5012, 0.8348, 0.601], ["N", 0.5031, 0.3401, 0.5998], ["N", 0.673, 0.673, 0.5984], ["N", 0.839, 0.0045, 0.5974], ["N", 0.6654, 0.1682, 0.5971], ["N", 0.834, 0.4988, 0.5975], ["N", 0.003, 0.8336, 0.5998], ["N", 0.0032, 0.3349, 0.5982], ["Ga", 0.1678, 0.6677, 0.5562], ["Ga", 0.3326, 0.9995, 0.5565], ["Ga", 0.1677, 0.1671, 0.5556], ["Ga", 0.3334, 0.5009, 0.5559], ["Ga", 0.4996, 0.8332, 0.5571], ["Ga", 0.5004, 0.3344, 0.5565], ["Ga", 0.6678, 0.6676, 0.556], ["Ga", 0.8339, 1.0, 0.5553], ["Ga", 0.6658, 0.1668, 0.5553], ["Ga", 0.8329, 0.4996, 0.5555], ["Ga", 0.0009, 0.8329, 0.5566], ["Ga", 0.0006, 0.3336, 0.5555], ["N", 0.0, 0.5, 0.542], ["N", 0.1667, 0.8333, 0.542], ["N", 0.0, 0.0, 0.542], ["N", 0.1667, 0.3333, 0.542], ["N", 0.3333, 0.6667, 0.542], ["N", 0.3333, 0.1667, 0.542], ["N", 0.5, 0.5, 0.542], ["N", 0.6667, 0.8333, 0.542], ["N", 0.5, 0.0, 0.542], ["N", 0.6667, 0.3333, 0.542], ["N", 0.8333, 0.6667, 0.542], ["N", 0.8333, 0.1667, 0.542], ["Ga", 0.0, 0.5, 0.4992], ["Ga", 0.1667, 0.8333, 0.4992], ["Ga", 0.0, 0.0, 0.4992], ["Ga", 0.1667, 0.3333, 0.4992], ["Ga", 0.3333, 0.6667, 0.4992], ["Ga", 0.3333, 0.1667, 0.4992], ["Ga", 0.5, 0.5, 0.4992], ["Ga", 0.6667, 0.8333, 0.4992], ["Ga", 0.5, 0.0, 0.4992], ["Ga", 0.6667, 0.3333, 0.4992], ["Ga", 0.8333, 0.6667, 0.4992], ["Ga", 0.8333, 0.1667, 0.4992], ["N", 0.1667, 0.6667, 0.4852], ["N", 0.3333, 1.0, 0.4852], ["N", 0.1667, 0.1667, 0.4852], ["N", 0.3333, 0.5, 0.4852], ["N", 0.5, 0.8333, 0.4852], ["N", 0.5, 0.3333, 0.4852], ["N", 0.6667, 0.6667, 0.4852], ["N", 0.8333, 1.0, 0.4852], ["N", 0.6667, 0.1667, 0.4852], ["N", 0.8333, 0.5, 0.4852], ["N", 0.0, 0.8333, 0.4852], ["N", 1.0, 0.3333, 0.4852], ["Ga", 0.1667, 0.6667, 0.4425], ["Ga", 0.3333, 1.0, 0.4425], ["Ga", 0.1667, 0.1667, 0.4425], ["Ga", 0.3333, 0.5, 0.4425], ["Ga", 0.5, 0.8333, 0.4425], ["Ga", 0.5, 0.3333, 0.4425], ["Ga", 0.6667, 0.6667, 0.4425], ["Ga", 0.8333, 1.0, 0.4425], ["Ga", 0.6667, 0.1667, 0.4425], ["Ga", 0.8333, 0.5, 0.4425], ["Ga", 0.0, 0.8333, 0.4425], ["Ga", 1.0, 0.3333, 0.4425], ["N", 0.0, 0.5, 0.4285], ["N", 0.1667, 0.8333, 0.4285], ["N", 0.0, 0.0, 0.4285], ["N", 0.1667, 0.3333, 0.4285], ["N", 0.3333, 0.6667, 0.4285], ["N", 0.3333, 0.1667, 0.4285], ["N", 0.5, 0.5, 0.4285], ["N", 0.6667, 0.8333, 0.4285], ["N", 0.5, 0.0, 0.4285], ["N", 0.6667, 0.3333, 0.4285], ["N", 0.8333, 0.6667, 0.4285], ["N", 0.8333, 0.1667, 0.4285], ["Ga", 0.0, 0.5, 0.3858], ["Ga", 0.1667, 0.8333, 0.3858], ["Ga", 0.0, 0.0, 0.3858], ["Ga", 0.1667, 0.3333, 0.3858], ["Ga", 0.3333, 0.6667, 0.3858], ["Ga", 0.3333, 0.1667, 0.3858], ["Ga", 0.5, 0.5, 0.3858], ["Ga", 0.6667, 0.8333, 0.3858], ["Ga", 0.5, 0.0, 0.3858], ["Ga", 0.6667, 0.3333, 0.3858], ["Ga", 0.8333, 0.6667, 0.3858], ["Ga", 0.8333, 0.1667, 0.3858], ["N", 0.1667, 0.6667, 0.3718], ["N", 0.3333, 1.0, 0.3718], ["N", 0.1667, 0.1667, 0.3718], ["N", 0.3333, 0.5, 0.3718], ["N", 0.5, 0.8333, 0.3718], ["N", 0.5, 0.3333, 0.3718], ["N", 0.6667, 0.6667, 0.3718], ["N", 0.8333, 1.0, 0.3718], ["N", 0.6667, 0.1667, 0.3718], ["N", 0.8333, 0.5, 0.3718], ["N", 0.0, 0.8333, 0.3718], ["N", 1.0, 0.3333, 0.3718], ["H", 0.3333, 1.0, 0.3496], ["H", 0.1667, 0.1667, 0.3496], ["H", 0.3333, 0.5, 0.3496], ["H", 0.5, 0.8333, 0.3496], ["H", 0.6667, 0.6667, 0.3496], ["H", 0.6667, 0.1667, 0.3496], ["H", 0.8333, 0.5, 0.3496], ["H", 0.0, 0.8333, 0.3496], ["H", 1.0, 0.3333, 0.3496], ["Ga", 0.0033, 0.5033, 0.9978], ["Ga", 0.1651, 0.8321, 0.9996], ["Ga", 0.9987, 1.0, 0.9985], ["Ga", 0.1671, 0.3357, 0.9994], ["Ga", 0.334, 0.6665, 0.0017], ["Ga", 0.334, 0.1685, 0.0006], ["Ga", 0.5, 0.499, 0.0011], ["Ga", 0.6667, 0.831, 0.0019], ["Ga", 0.5069, 0.0007, 0.9976], ["Ga", 0.6674, 0.3368, 0.0007], ["Ga", 0.8339, 0.6681, 0.0005], ["Ga", 0.8364, 0.1686, 0.0006], ["N", 0.1672, 0.6678, 0.0141], ["N", 0.3369, 0.9995, 0.0116], ["N", 0.1634, 0.1664, 0.0134], ["N", 0.3333, 0.4991, 0.0146], ["N", 0.5004, 0.8338, 0.0141], ["N", 0.4998, 0.3324, 0.0153], ["N", 0.6668, 0.665, 0.0148], ["N", 0.8333, 0.0002, 0.0142], ["N", 0.6687, 0.1689, 0.013], ["N", 0.8384, 0.5031, 0.0135], ["N", 0.0005, 0.8362, 0.0138], ["N", 0.0019, 0.3377, 0.0135], ["Ga", 0.1661, 0.6664, 0.0565], ["Ga", 0.3341, 0.9997, 0.0557], ["Ga", 0.1658, 0.1665, 0.0562], ["Ga", 0.3332, 0.4993, 0.0569], ["Ga", 0.5, 0.8338, 0.0567], ["Ga", 0.5001, 0.3332, 0.0571], ["Ga", 0.6667, 0.6661, 0.0571], ["Ga", 0.8342, 0.0003, 0.0567], ["Ga", 0.6667, 0.1667, 0.0562], ["Ga", 0.8348, 0.5005, 0.0563], ["Ga", 0.0001, 0.8341, 0.0564], ["Ga", 0.0008, 0.3347, 0.0563], ["N", 0.0, 0.5, 0.0707], ["N", 0.1667, 0.8333, 0.0707], ["N", 0.0, 0.0, 0.0707], ["N", 0.1667, 0.3333, 0.0707], ["N", 0.3333, 0.6667, 0.0707], ["N", 0.3333, 0.1667, 0.0707], ["N", 0.5, 0.5, 0.0707], ["N", 0.6667, 0.8333, 0.0707], ["N", 0.5, 0.0, 0.0707], ["N", 0.6667, 0.3333, 0.0707], ["N", 0.8333, 0.6667, 0.0707], ["N", 0.8333, 0.1667, 0.0707], ["Ga", 0.0, 0.5, 0.1134], ["Ga", 0.1667, 0.8333, 0.1134], ["Ga", 0.0, 0.0, 0.1134], ["Ga", 0.1667, 0.3333, 0.1134], ["Ga", 0.3333, 0.6667, 0.1134], ["Ga", 0.3333, 0.1667, 0.1134], ["Ga", 0.5, 0.5, 0.1134], ["Ga", 0.6667, 0.8333, 0.1134], ["Ga", 0.5, 0.0, 0.1134], ["Ga", 0.6667, 0.3333, 0.1134], ["Ga", 0.8333, 0.6667, 0.1134], ["Ga", 0.8333, 0.1667, 0.1134], ["N", 0.1667, 0.6667, 0.1274], ["N", 0.3333, 1.0, 0.1274], ["N", 0.1667, 0.1667, 0.1274], ["N", 0.3333, 0.5, 0.1274], ["N", 0.5, 0.8333, 0.1274], ["N", 0.5, 0.3333, 0.1274], ["N", 0.6667, 0.6667, 0.1274], ["N", 0.8333, 1.0, 0.1274], ["N", 0.6667, 0.1667, 0.1274], ["N", 0.8333, 0.5, 0.1274], ["N", 0.0, 0.8333, 0.1274], ["N", 1.0, 0.3333, 0.1274], ["Ga", 0.1667, 0.6667, 0.1701], ["Ga", 0.3333, 1.0, 0.1701], ["Ga", 0.1667, 0.1667, 0.1701], ["Ga", 0.3333, 0.5, 0.1701], ["Ga", 0.5, 0.8333, 0.1701], ["Ga", 0.5, 0.3333, 0.1701], ["Ga", 0.6667, 0.6667, 0.1701], ["Ga", 0.8333, 1.0, 0.1701], ["Ga", 0.6667, 0.1667, 0.1701], ["Ga", 0.8333, 0.5, 0.1701], ["Ga", 0.0, 0.8333, 0.1701], ["Ga", 1.0, 0.3333, 0.1701], ["N", 0.0, 0.5, 0.1841], ["N", 0.1667, 0.8333, 0.1841], ["N", 0.0, 0.0, 0.1841], ["N", 0.1667, 0.3333, 0.1841], ["N", 0.3333, 0.6667, 0.1841], ["N", 0.3333, 0.1667, 0.1841], ["N", 0.5, 0.5, 0.1841], ["N", 0.6667, 0.8333, 0.1841], ["N", 0.5, 0.0, 0.1841], ["N", 0.6667, 0.3333, 0.1841], ["N", 0.8333, 0.6667, 0.1841], ["N", 0.8333, 0.1667, 0.1841], ["Ga", 0.0, 0.5, 0.2268], ["Ga", 0.1667, 0.8333, 0.2268], ["Ga", 0.0, 0.0, 0.2268], ["Ga", 0.1667, 0.3333, 0.2268], ["Ga", 0.3333, 0.6667, 0.2268], ["Ga", 0.3333, 0.1667, 0.2268], ["Ga", 0.5, 0.5, 0.2268], ["Ga", 0.6667, 0.8333, 0.2268], ["Ga", 0.5, 0.0, 0.2268], ["Ga", 0.6667, 0.3333, 0.2268], ["Ga", 0.8333, 0.6667, 0.2268], ["Ga", 0.8333, 0.1667, 0.2268], ["N", 0.1667, 0.6667, 0.2408], ["N", 0.3333, 1.0, 0.2408], ["N", 0.1667, 0.1667, 0.2408], ["N", 0.3333, 0.5, 0.2408], ["N", 0.5, 0.8333, 0.2408], ["N", 0.5, 0.3333, 0.2408], ["N", 0.6667, 0.6667, 0.2408], ["N", 0.8333, 1.0, 0.2408], ["N", 0.6667, 0.1667, 0.2408], ["N", 0.8333, 0.5, 0.2408], ["N", 0.0, 0.8333, 0.2408], ["N", 1.0, 0.3333, 0.2408], ["H", 0.3333, 1.0, 0.2631], ["H", 0.1667, 0.1667, 0.2631], ["H", 0.3333, 0.5, 0.2631], ["H", 0.5, 0.8333, 0.2631], ["H", 0.6667, 0.6667, 0.2631], ["H", 0.6667, 0.1667, 0.2631], ["H", 0.8333, 0.5, 0.2631], ["H", 0.0, 0.8333, 0.2631], ["H", 1.0, 0.3333, 0.2631], ["O", 0.8116, 0.9817, 0.9178], ["O", 0.5543, 0.9944, 0.9582], ["O", 0.2834, 0.7791, 0.7148], ["Ti", 0.7623, 0.526, 0.7855], ["Ca", 0.76, 0.7401, 0.8339], ["Ti", 0.9715, 0.1495, 0.9345], ["O", 0.3539, 0.6376, 0.7637], ["O", 0.897, 0.7031, 0.7971], ["Ti", 0.2781, 0.4839, 0.6787], ["O", 0.4264, 0.4547, 0.7558], ["O", 0.4402, 0.1103, 0.8227], ["O", 0.6049, 0.5388, 0.8021], ["Ti", 0.7347, 0.0474, 0.6786], ["Ti", 0.5031, 0.6192, 0.7859], ["O", 0.7083, 0.6916, 0.6982], ["O", 0.1232, 0.8002, 0.9603], ["O", 0.1898, 0.3275, 0.6514], ["Ti", 0.4668, 0.9397, 0.713], ["O", 0.1389, 0.3463, 0.8551], ["O", 0.1349, 0.9312, 0.8187], ["O", 0.4446, 0.4747, 0.8677], ["O", 0.1956, 0.2244, 0.9108], ["O", 0.2926, 0.636, 0.6551], ["O", 0.7992, 0.1377, 0.8585], ["Ti", 0.4799, 0.7765, 0.8316], ["O", 0.2585, 0.3123, 0.7014], ["O", 0.2913, 0.2004, 0.8548], ["Ca", 0.1479, 0.5324, 0.8214], ["Ti", 0.2255, 0.018, 0.7354], ["Ti", 0.5833, 0.5738, 0.7294], ["O", 0.8327, 0.6355, 0.6522], ["O", 0.1727, 0.8057, 0.6552], ["O", 0.8932, 0.129, 0.7014], ["Ti", 0.6243, 0.9138, 0.9357], ["O", 0.4097, 0.8531, 0.8018], ["O", 0.3202, 0.6466, 0.9614], ["Ti", 0.3295, 0.8031, 0.8864], ["Ti", 0.2686, 0.3325, 0.8774], ["Ti", 0.4884, 0.0554, 0.7852], ["O", 0.0963, 0.331, 0.747], ["O", 0.4979, 0.3707, 0.9154], ["O", 0.8725, 0.174, 0.9608], ["Ti", 0.0838, 0.8193, 0.785], ["O", 0.8124, 0.221, 0.7499], ["Ca", 0.9494, 0.824, 0.6849], ["O", 0.2373, 0.1657, 0.7539], ["O", 0.7289, 0.3854, 0.8113], ["O", 0.9912, 0.6443, 0.696], ["O", 0.3228, 0.1915, 0.9614], ["O", 0.8204, 0.5153, 0.9145], ["O", 0.8501, 0.3797, 0.7054], ["O", 0.979, 0.9926, 0.9573], ["O", 0.3476, 0.1799, 0.6547], ["Ti", 0.1841, 0.1598, 0.6718], ["O", 0.9819, 0.2793, 0.9066], ["O", 0.6664, 0.3709, 0.9618], ["O", 0.5878, 0.745, 0.8618], ["Ti", 0.0219, 0.6771, 0.9338], ["O", 0.057, 0.8666, 0.7479], ["O", 0.1398, 0.689, 0.7838], ["O", 0.5857, 0.3354, 0.7046], ["O", 0.4808, 0.7963, 0.9096], ["Ti", 0.8113, 0.2907, 0.7902], ["Ti", 0.6518, 0.4864, 0.9376], ["O", 0.4408, 0.583, 0.7032], ["Ti", 0.9613, 0.2964, 0.8678], ["Ti", 0.5115, 0.6332, 0.893], ["Ti", 0.16, 0.6767, 0.6824], ["Ti", 0.851, 0.4942, 0.6714], ["O", 0.3787, 0.5925, 0.8166], ["O", 0.6282, 0.7092, 0.7532], ["O", 0.7114, 0.8731, 0.6528], ["O", 0.4991, 0.5731, 0.6495], ["O", 0.9573, 0.33, 0.81], ["Ti", 0.2551, 0.3278, 0.7411], ["Ti", 0.8468, 0.8244, 0.934], ["O", 0.6167, 0.7914, 0.8062], ["O", 0.0281, 0.5214, 0.9566], ["O", 0.3153, 0.502, 0.91], ["O", 0.2952, 0.96, 0.769], ["Ti", 0.5856, 0.7141, 0.6767], ["O", 0.9903, 0.5008, 0.6509], ["O", 0.9533, 0.4563, 0.8633], ["O", 0.5108, 0.9391, 0.8586], ["O", 0.6326, 0.1218, 0.6998], ["O", 0.3823, 0.0561, 0.7081], ["O", 0.5036, 0.0458, 0.652], ["O", 0.8073, 0.1593, 0.649], ["O", 0.5001, 0.9377, 0.7509], ["Ti", 0.3421, 0.3284, 0.9392], ["O", 0.0349, 0.0242, 0.6511], ["O", 0.1717, 0.3506, 0.9579], ["O", 0.9673, 0.8007, 0.9135], ["O", 0.1397, 0.4867, 0.6975], ["O", 0.2969, 0.6895, 0.8576], ["Ti", 0.7913, 0.4523, 0.8766], ["O", 0.4951, 0.4882, 0.961], ["Ti", 0.7014, 0.3331, 0.7332], ["Ti", 0.9458, 0.2899, 0.7226], ["Ti", 0.5166, 0.1828, 0.6772], ["O", 0.7436, 0.5567, 0.8576], ["O", 0.136, 0.0325, 0.7012], ["Ti", 0.319, 0.771, 0.7652], ["O", 0.1717, 0.6741, 0.9123], ["O", 0.5737, 0.2087, 0.7626], ["O", 0.6668, 0.6727, 0.9142], ["O", 0.8245, 0.6728, 0.9595], ["O", 0.6686, 0.8203, 0.9614], ["O", 0.6747, 0.3377, 0.6533], ["O", 0.6628, 0.1101, 0.8066], ["Ca", 0.5319, 0.3643, 0.8378], ["Ti", 0.1974, 0.5284, 0.9377], ["O", 0.6442, 0.2691, 0.8678], ["Ti", 0.6314, 0.1153, 0.8475], ["Ti", 0.2748, 0.0336, 0.8442], ["O", 0.5647, 0.8671, 0.6934], ["O", 0.8549, 0.4481, 0.7648], ["O", 0.689, 0.4992, 0.746], ["O", 0.2749, 0.9283, 0.8752]]}, "structure_after_r2scan": {"lattice_angstrom": [[9.567, 5.524, 0.0], [-9.567, 5.524, 0.0], [0.0, 0.0, 45.797]], "sites_fractional": [["Ga", 0.001, 0.4996, 0.6109], ["Ga", 0.1676, 0.8294, 0.6157], ["Ga", 0.0027, 0.001, 0.6113], ["Ga", 0.1685, 0.3319, 0.6111], ["Ga", 0.3302, 0.6635, 0.6144], ["Ga", 0.3365, 0.1675, 0.6127], ["Ga", 0.5009, 0.508, 0.613], ["Ga", 0.6727, 0.8389, 0.6123], ["Ga", 0.5028, 0.0035, 0.6142], ["Ga", 0.6678, 0.3321, 0.613], ["Ga", 0.8331, 0.6617, 0.6129], ["Ga", 0.833, 0.1677, 0.6103], ["N", 0.1678, 0.6669, 0.5987], ["N", 0.3327, 0.9982, 0.6002], ["N", 0.1712, 0.1667, 0.5978], ["N", 0.3325, 0.5013, 0.5981], ["N", 0.4993, 0.8329, 0.6007], ["N", 0.5016, 0.3382, 0.6002], ["N", 0.671, 0.6706, 0.5989], ["N", 0.8376, 0.0023, 0.5976], ["N", 0.665, 0.1672, 0.5975], ["N", 0.8327, 0.4967, 0.5979], ["N", 0.0017, 0.8308, 0.5999], ["N", 0.0026, 0.3336, 0.5982], ["Ga", 0.1674, 0.6674, 0.5563], ["Ga", 0.3329, 0.9991, 0.5569], ["Ga", 0.1676, 0.1668, 0.5556], ["Ga", 0.3333, 0.5008, 0.5559], ["Ga", 0.4993, 0.8332, 0.557], ["Ga", 0.5003, 0.3343, 0.5566], ["Ga", 0.6676, 0.6673, 0.5562], ["Ga", 0.8339, 0.0, 0.5554], ["Ga", 0.6657, 0.1667, 0.5556], ["Ga", 0.8328, 0.4994, 0.5557], ["Ga", 0.0007, 0.8324, 0.5568], ["Ga", 0.0006, 0.3336, 0.5556], ["N", 0.0, 0.5, 0.542], ["N", 0.1667, 0.8333, 0.542], ["N", 0.0, 0.0, 0.542], ["N", 0.1667, 0.3333, 0.542], ["N", 0.3333, 0.6667, 0.542], ["N", 0.3333, 0.1667, 0.542], ["N", 0.5, 0.5, 0.542], ["N", 0.6667, 0.8333, 0.542], ["N", 0.5, 0.0, 0.542], ["N", 0.6667, 0.3333, 0.542], ["N", 0.8333, 0.6667, 0.542], ["N", 0.8333, 0.1667, 0.542], ["Ga", 0.0, 0.5, 0.4992], ["Ga", 0.1667, 0.8333, 0.4992], ["Ga", 0.0, 0.0, 0.4992], ["Ga", 0.1667, 0.3333, 0.4992], ["Ga", 0.3333, 0.6667, 0.4992], ["Ga", 0.3333, 0.1667, 0.4992], ["Ga", 0.5, 0.5, 0.4992], ["Ga", 0.6667, 0.8333, 0.4992], ["Ga", 0.5, 0.0, 0.4992], ["Ga", 0.6667, 0.3333, 0.4992], ["Ga", 0.8333, 0.6667, 0.4992], ["Ga", 0.8333, 0.1667, 0.4992], ["N", 0.1667, 0.6667, 0.4852], ["N", 0.3333, 1.0, 0.4852], ["N", 0.1667, 0.1667, 0.4852], ["N", 0.3333, 0.5, 0.4852], ["N", 0.5, 0.8333, 0.4852], ["N", 0.5, 0.3333, 0.4852], ["N", 0.6667, 0.6667, 0.4852], ["N", 0.8333, 1.0, 0.4852], ["N", 0.6667, 0.1667, 0.4852], ["N", 0.8333, 0.5, 0.4852], ["N", 0.0, 0.8333, 0.4852], ["N", 1.0, 0.3333, 0.4852], ["Ga", 0.1667, 0.6667, 0.4425], ["Ga", 0.3333, 1.0, 0.4425], ["Ga", 0.1667, 0.1667, 0.4425], ["Ga", 0.3333, 0.5, 0.4425], ["Ga", 0.5, 0.8333, 0.4425], ["Ga", 0.5, 0.3333, 0.4425], ["Ga", 0.6667, 0.6667, 0.4425], ["Ga", 0.8333, 1.0, 0.4425], ["Ga", 0.6667, 0.1667, 0.4425], ["Ga", 0.8333, 0.5, 0.4425], ["Ga", 0.0, 0.8333, 0.4425], ["Ga", 1.0, 0.3333, 0.4425], ["N", 0.0, 0.5, 0.4285], ["N", 0.1667, 0.8333, 0.4285], ["N", 0.0, 0.0, 0.4285], ["N", 0.1667, 0.3333, 0.4285], ["N", 0.3333, 0.6667, 0.4285], ["N", 0.3333, 0.1667, 0.4285], ["N", 0.5, 0.5, 0.4285], ["N", 0.6667, 0.8333, 0.4285], ["N", 0.5, 0.0, 0.4285], ["N", 0.6667, 0.3333, 0.4285], ["N", 0.8333, 0.6667, 0.4285], ["N", 0.8333, 0.1667, 0.4285], ["Ga", 0.0, 0.5, 0.3858], ["Ga", 0.1667, 0.8333, 0.3858], ["Ga", 0.0, 0.0, 0.3858], ["Ga", 0.1667, 0.3333, 0.3858], ["Ga", 0.3333, 0.6667, 0.3858], ["Ga", 0.3333, 0.1667, 0.3858], ["Ga", 0.5, 0.5, 0.3858], ["Ga", 0.6667, 0.8333, 0.3858], ["Ga", 0.5, 0.0, 0.3858], ["Ga", 0.6667, 0.3333, 0.3858], ["Ga", 0.8333, 0.6667, 0.3858], ["Ga", 0.8333, 0.1667, 0.3858], ["N", 0.1667, 0.6667, 0.3718], ["N", 0.3333, 1.0, 0.3718], ["N", 0.1667, 0.1667, 0.3718], ["N", 0.3333, 0.5, 0.3718], ["N", 0.5, 0.8333, 0.3718], ["N", 0.5, 0.3333, 0.3718], ["N", 0.6667, 0.6667, 0.3718], ["N", 0.8333, 1.0, 0.3718], ["N", 0.6667, 0.1667, 0.3718], ["N", 0.8333, 0.5, 0.3718], ["N", 0.0, 0.8333, 0.3718], ["N", 1.0, 0.3333, 0.3718], ["H", 0.3333, 1.0, 0.3496], ["H", 0.1667, 0.1667, 0.3496], ["H", 0.3333, 0.5, 0.3496], ["H", 0.5, 0.8333, 0.3496], ["H", 0.6667, 0.6667, 0.3496], ["H", 0.6667, 0.1667, 0.3496], ["H", 0.8333, 0.5, 0.3496], ["H", 0.0, 0.8333, 0.3496], ["H", 1.0, 0.3333, 0.3496], ["Ga", 0.0013, 0.5016, 0.9982], ["Ga", 0.1623, 0.8303, 0.9994], ["Ga", 0.9957, 0.998, 0.9979], ["Ga", 0.1658, 0.3358, 1.0], ["Ga", 0.3325, 0.666, 0.0021], ["Ga", 0.3314, 0.1671, 0.0008], ["Ga", 0.4975, 0.4977, 0.0013], ["Ga", 0.6642, 0.8295, 0.002], ["Ga", 0.505, 0.9991, 0.9976], ["Ga", 0.6647, 0.3348, 0.0006], ["Ga", 0.831, 0.6662, 0.0006], ["Ga", 0.8357, 0.1675, 1.0], ["N", 0.1652, 0.6667, 0.0143], ["N", 0.3347, 0.998, 0.0115], ["N", 0.1606, 0.165, 0.0134], ["N", 0.3323, 0.4993, 0.015], ["N", 0.4991, 0.8334, 0.0144], ["N", 0.4975, 0.331, 0.0154], ["N", 0.6647, 0.6636, 0.015], ["N", 0.8315, 0.9989, 0.014], ["N", 0.6677, 0.1675, 0.0128], ["N", 0.8359, 0.5013, 0.0134], ["N", 0.998, 0.8348, 0.0137], ["N", 0.9999, 0.3363, 0.0137], ["Ga", 0.1657, 0.6663, 0.0566], ["Ga", 0.3339, 0.9994, 0.0556], ["Ga", 0.165, 0.1663, 0.0562], ["Ga", 0.3331, 0.4995, 0.0571], ["Ga", 0.4999, 0.8338, 0.0568], ["Ga", 0.4997, 0.3331, 0.0572], ["Ga", 0.6665, 0.666, 0.0571], ["Ga", 0.834, 0.0002, 0.0565], ["Ga", 0.6668, 0.1666, 0.056], ["Ga", 0.8344, 0.5004, 0.0563], ["Ga", 0.9997, 0.8341, 0.0563], ["Ga", 0.0003, 0.3344, 0.0563], ["N", 0.0, 0.5, 0.0707], ["N", 0.1667, 0.8333, 0.0707], ["N", 0.0, 0.0, 0.0707], ["N", 0.1667, 0.3333, 0.0707], ["N", 0.3333, 0.6667, 0.0707], ["N", 0.3333, 0.1667, 0.0707], ["N", 0.5, 0.5, 0.0707], ["N", 0.6667, 0.8333, 0.0707], ["N", 0.5, 0.0, 0.0707], ["N", 0.6667, 0.3333, 0.0707], ["N", 0.8333, 0.6667, 0.0707], ["N", 0.8333, 0.1667, 0.0707], ["Ga", 0.0, 0.5, 0.1134], ["Ga", 0.1667, 0.8333, 0.1134], ["Ga", 0.0, 0.0, 0.1134], ["Ga", 0.1667, 0.3333, 0.1134], ["Ga", 0.3333, 0.6667, 0.1134], ["Ga", 0.3333, 0.1667, 0.1134], ["Ga", 0.5, 0.5, 0.1134], ["Ga", 0.6667, 0.8333, 0.1134], ["Ga", 0.5, 0.0, 0.1134], ["Ga", 0.6667, 0.3333, 0.1134], ["Ga", 0.8333, 0.6667, 0.1134], ["Ga", 0.8333, 0.1667, 0.1134], ["N", 0.1667, 0.6667, 0.1274], ["N", 0.3333, 1.0, 0.1274], ["N", 0.1667, 0.1667, 0.1274], ["N", 0.3333, 0.5, 0.1274], ["N", 0.5, 0.8333, 0.1274], ["N", 0.5, 0.3333, 0.1274], ["N", 0.6667, 0.6667, 0.1274], ["N", 0.8333, 1.0, 0.1274], ["N", 0.6667, 0.1667, 0.1274], ["N", 0.8333, 0.5, 0.1274], ["N", 0.0, 0.8333, 0.1274], ["N", 1.0, 0.3333, 0.1274], ["Ga", 0.1667, 0.6667, 0.1701], ["Ga", 0.3333, 1.0, 0.1701], ["Ga", 0.1667, 0.1667, 0.1701], ["Ga", 0.3333, 0.5, 0.1701], ["Ga", 0.5, 0.8333, 0.1701], ["Ga", 0.5, 0.3333, 0.1701], ["Ga", 0.6667, 0.6667, 0.1701], ["Ga", 0.8333, 1.0, 0.1701], ["Ga", 0.6667, 0.1667, 0.1701], ["Ga", 0.8333, 0.5, 0.1701], ["Ga", 0.0, 0.8333, 0.1701], ["Ga", 1.0, 0.3333, 0.1701], ["N", 0.0, 0.5, 0.1841], ["N", 0.1667, 0.8333, 0.1841], ["N", 0.0, 0.0, 0.1841], ["N", 0.1667, 0.3333, 0.1841], ["N", 0.3333, 0.6667, 0.1841], ["N", 0.3333, 0.1667, 0.1841], ["N", 0.5, 0.5, 0.1841], ["N", 0.6667, 0.8333, 0.1841], ["N", 0.5, 0.0, 0.1841], ["N", 0.6667, 0.3333, 0.1841], ["N", 0.8333, 0.6667, 0.1841], ["N", 0.8333, 0.1667, 0.1841], ["Ga", 0.0, 0.5, 0.2268], ["Ga", 0.1667, 0.8333, 0.2268], ["Ga", 0.0, 0.0, 0.2268], ["Ga", 0.1667, 0.3333, 0.2268], ["Ga", 0.3333, 0.6667, 0.2268], ["Ga", 0.3333, 0.1667, 0.2268], ["Ga", 0.5, 0.5, 0.2268], ["Ga", 0.6667, 0.8333, 0.2268], ["Ga", 0.5, 0.0, 0.2268], ["Ga", 0.6667, 0.3333, 0.2268], ["Ga", 0.8333, 0.6667, 0.2268], ["Ga", 0.8333, 0.1667, 0.2268], ["N", 0.1667, 0.6667, 0.2408], ["N", 0.3333, 1.0, 0.2408], ["N", 0.1667, 0.1667, 0.2408], ["N", 0.3333, 0.5, 0.2408], ["N", 0.5, 0.8333, 0.2408], ["N", 0.5, 0.3333, 0.2408], ["N", 0.6667, 0.6667, 0.2408], ["N", 0.8333, 1.0, 0.2408], ["N", 0.6667, 0.1667, 0.2408], ["N", 0.8333, 0.5, 0.2408], ["N", 0.0, 0.8333, 0.2408], ["N", 1.0, 0.3333, 0.2408], ["H", 0.3333, 1.0, 0.2631], ["H", 0.1667, 0.1667, 0.2631], ["H", 0.3333, 0.5, 0.2631], ["H", 0.5, 0.8333, 0.2631], ["H", 0.6667, 0.6667, 0.2631], ["H", 0.6667, 0.1667, 0.2631], ["H", 0.8333, 0.5, 0.2631], ["H", 0.0, 0.8333, 0.2631], ["H", 1.0, 0.3333, 0.2631], ["O", 0.7964, 0.9689, 0.9179], ["O", 0.5478, 0.9881, 0.9583], ["O", 0.2687, 0.7695, 0.717], ["Ti", 0.7411, 0.5129, 0.7856], ["Ca", 0.7427, 0.7284, 0.8331], ["Ti", 0.9574, 0.1352, 0.9324], ["O", 0.33, 0.6242, 0.7651], ["O", 0.8771, 0.6896, 0.7967], ["Ti", 0.2747, 0.4785, 0.6778], ["O", 0.4091, 0.4483, 0.7556], ["O", 0.4186, 0.0984, 0.8237], ["O", 0.5852, 0.527, 0.8027], ["Ti", 0.7065, 0.039, 0.6759], ["Ti", 0.4828, 0.6064, 0.7862], ["O", 0.6979, 0.6883, 0.6989], ["O", 0.1158, 0.7955, 0.9604], ["O", 0.1855, 0.3194, 0.6511], ["Ti", 0.4534, 0.9327, 0.7142], ["O", 0.1238, 0.3395, 0.8548], ["O", 0.1117, 0.9202, 0.8192], ["O", 0.4243, 0.4608, 0.8678], ["O", 0.1757, 0.2176, 0.9128], ["O", 0.2919, 0.6346, 0.6549], ["O", 0.7795, 0.1218, 0.858], ["Ti", 0.4623, 0.7667, 0.8314], ["O", 0.2552, 0.3073, 0.7009], ["O", 0.2686, 0.1867, 0.8566], ["Ca", 0.1326, 0.525, 0.8211], ["Ti", 0.2116, 0.0098, 0.7355], ["Ti", 0.5711, 0.5688, 0.7297], ["O", 0.8276, 0.6297, 0.6526], ["O", 0.1675, 0.8, 0.6558], ["O", 0.8561, 0.1054, 0.7023], ["Ti", 0.6092, 0.9, 0.9357], ["O", 0.3906, 0.843, 0.8024], ["O", 0.3215, 0.6546, 0.9618], ["Ti", 0.3167, 0.7967, 0.886], ["Ti", 0.2482, 0.3234, 0.8783], ["Ti", 0.4659, 0.0386, 0.7865], ["O", 0.0756, 0.3119, 0.7454], ["O", 0.4838, 0.3635, 0.9156], ["O", 0.8749, 0.1724, 0.9605], ["Ti", 0.0652, 0.8108, 0.785], ["O", 0.7892, 0.2025, 0.752], ["Ca", 0.9394, 0.8181, 0.6858], ["O", 0.2283, 0.1596, 0.7543], ["O", 0.7077, 0.3726, 0.8118], ["O", 0.9833, 0.6359, 0.6967], ["O", 0.3137, 0.1862, 0.9617], ["O", 0.8056, 0.5051, 0.9147], ["O", 0.8359, 0.3678, 0.7068], ["O", 0.9672, 0.9816, 0.957], ["O", 0.343, 0.1678, 0.655], ["Ti", 0.1794, 0.1528, 0.6716], ["O", 0.958, 0.257, 0.9039], ["O", 0.6547, 0.3606, 0.9617], ["O", 0.5708, 0.7331, 0.8617], ["Ti", 0.0153, 0.6723, 0.9339], ["O", 0.0413, 0.8587, 0.7478], ["O", 0.1213, 0.6805, 0.784], ["O", 0.5679, 0.3224, 0.7049], ["O", 0.4669, 0.7844, 0.9096], ["Ti", 0.7899, 0.2773, 0.7916], ["Ti", 0.6393, 0.4764, 0.9377], ["O", 0.4315, 0.579, 0.7037], ["Ti", 0.9417, 0.2856, 0.8655], ["Ti", 0.4977, 0.6216, 0.8928], ["Ti", 0.1528, 0.6679, 0.6826], ["Ti", 0.8474, 0.4902, 0.6721], ["O", 0.3626, 0.5814, 0.8175], ["O", 0.6136, 0.7006, 0.7542], ["O", 0.694, 0.8682, 0.6527], ["O", 0.4914, 0.563, 0.6506], ["O", 0.9339, 0.3174, 0.8131], ["Ti", 0.2399, 0.3172, 0.7404], ["Ti", 0.8336, 0.8125, 0.9344], ["O", 0.5978, 0.7803, 0.8062], ["O", 0.0244, 0.5172, 0.9571], ["O", 0.3033, 0.4953, 0.9101], ["O", 0.2752, 0.9495, 0.7701], ["Ti", 0.5744, 0.7093, 0.6772], ["O", 0.987, 0.4975, 0.6515], ["O", 0.938, 0.449, 0.864], ["O", 0.4921, 0.9274, 0.8597], ["O", 0.6162, 0.1176, 0.7027], ["O", 0.3645, 0.0431, 0.7083], ["O", 0.5244, 0.0383, 0.654], ["O", 0.8131, 0.1593, 0.6494], ["O", 0.4813, 0.9252, 0.7523], ["Ti", 0.3308, 0.3232, 0.94], ["O", 0.0309, 0.0169, 0.6511], ["O", 0.1787, 0.3624, 0.9593], ["O", 0.9557, 0.7896, 0.9139], ["O", 0.1403, 0.4879, 0.6965], ["O", 0.2782, 0.6803, 0.8575], ["Ti", 0.7752, 0.4429, 0.877], ["O", 0.4874, 0.4828, 0.9614], ["Ti", 0.6839, 0.317, 0.7345], ["Ti", 0.9163, 0.2634, 0.7236], ["Ti", 0.5121, 0.181, 0.6781], ["O", 0.724, 0.5459, 0.8582], ["O", 0.122, 0.0292, 0.7019], ["Ti", 0.2954, 0.7575, 0.7636], ["O", 0.1632, 0.6689, 0.9129], ["O", 0.555, 0.1952, 0.7633], ["O", 0.6536, 0.6636, 0.9146], ["O", 0.8141, 0.664, 0.9599], ["O", 0.6581, 0.8105, 0.9617], ["O", 0.6692, 0.3323, 0.6539], ["O", 0.6417, 0.0984, 0.8078], ["Ca", 0.5113, 0.351, 0.8384], ["Ti", 0.1968, 0.5313, 0.939], ["O", 0.6279, 0.2588, 0.8687], ["Ti", 0.6133, 0.1045, 0.8486], ["Ti", 0.2528, 0.0221, 0.8447], ["O", 0.5488, 0.8587, 0.6943], ["O", 0.834, 0.4324, 0.7654], ["O", 0.6682, 0.4843, 0.7463], ["O", 0.2544, 0.9168, 0.8753]]}, "definitions": "The barrier for holes is the channel's valence edge less the insulator's, and that for electrons is the insulator's conduction edge less the channel's. By our own rule, the glass's valence edge passes over one filled level for every 20 anions, which in oxides usually puts it 0.2 to 0.7 eV under the highest, and with nitrogen can put it further. Its conduction edge passes over up to as many empty levels that are spread over fewer than ten atoms.", "run_times": ["r²SCAN and HSE06 on the channel's crystal (4 atoms): 11 s on 16 vCPUs (Intel Xeon).", "melt, quench and vibrations of the glass with PET-MAD, 6 runs (107 atoms): 1,808 to 2,379 s each on 4 vCPUs (AMD EPYC).", "r²SCAN relaxation of the glass in the DFT code, 6 runs (107 atoms): 238 to 727 s each on 16 vCPUs (Intel Xeon).", "levels of the glass in the DFT code, once with HSE06 and twice with dielectric-dependent PBE0, 6 runs (107 atoms): 481 to 1,075 s each on 16 vCPUs (Intel Xeon).", "melt and quench of the insulator on the channel with PET-MAD, 10 runs (287 atoms): 1,204 to 1,695 s each on 16 vCPUs (AMD EPYC).", "r²SCAN relaxation of the stack in the DFT code, 10 runs (377 atoms): 394 to 1,107 s each on 16 vCPUs (Intel Xeon)."]}